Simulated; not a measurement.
{"formula": "Al3O3N", "space_group": "Pnma", "property": "orbital make-up of the electronic states", "method": {"name": "r²SCAN, with Löwdin's projections of the states", "program": "our DFT code", "known_error": "In our tests on 61 crystals, our DFT code and VASP agreed within 0.05 eV on a centre and 1 point on a share nine times in ten, but another choice of orbitals often changes a share by 10 to 60% of itself, and typically moves a centre by 0.1 eV, or by 0.3 for an early metal's d and 0.7 for a metal's p."}, "notes": ["Our DFT code projects the states on free atoms' orbitals, made orthogonal by Löwdin's method, and our own script averages over energy, so counts and shares are approximate.", "A shell's centre is the mean energy of the middle 80% of its filled states, over all its element's atoms, and its marks are the means around their 10% and 90% points. Its count includes its share of the bonds, so a formally empty shell has one too.", "What a shell has below the lowest energy that is counted, as in the 2s bands of N, O and F, is left out, so its count can be short.", "Energies are from the valence-band top, and states are counted down to −12 eV. A shell may have gaps between its marks, so its centre is a mean and needn't be a level. Weight in a distant band can pull a mark far out, and the centre too.", "The shares of the highest filled and the lowest empty state are means over any states that are degenerate with them. Those within 0.3 eV can differ, since a flatter band nearby can outweigh that state.", "The remaining notes are on the crystal's structure and ground state.", "The gap in r²SCAN is typically 20 to 30% too narrow, by our tests."], "caution": "Some of these results are doubtful; see the notes after them.", "structure": {"cell": {"a": 5.66, "b": 5.613, "c": 7.995}, "sites": [["Al", "4a", 0, 0, 0], ["Al", "4c", 0.007, 0.25, 0.3822], ["Al", "4c", 0.2499, 0.25, 0.7429], ["O", "4c", 0.2405, 0.25, 0.9876], ["O", "8d", 0.0017, 0.0134, 0.7539], ["N", "4c", 0.2729, 0.25, 0.5083]], "relaxed_in": "r²SCAN", "starting_structure": "a calculated one from the Alexandria database"}, "values": {"filled_shells": {"Al 3p": {"electrons_per_atom": 0.7, "centre_eV": -4.33, "lower_mark_eV": -6.7, "upper_mark_eV": -1.0}, "O 2p": {"electrons_per_atom": 5.2, "centre_eV": -4.19, "lower_mark_eV": -6.6, "upper_mark_eV": -1.9}, "N 2p": {"electrons_per_atom": 4.7, "centre_eV": -1.45, "lower_mark_eV": -5.2, "upper_mark_eV": -0.4}}, "shares_within_0.3_eV_of_the_valence_band_top_percent": {"N 2p": 66, "O 2p": 27, "Al 3p": 4, "the rest": 3}, "shares_within_0.3_eV_of_the_conduction_band_bottom_percent": {"Al 3p": 11, "O 2p": 2, "N 2p": 1, "the rest": 86}, "shares_of_the_highest_filled_state_percent": {"N 2p": 69, "O 2p": 27, "the rest": 4}, "shares_of_the_lowest_empty_state_percent": {"Al 3p": 6, "the rest": 94}}, "ground_state": {"method": "r²SCAN", "program": "our DFT code", "energy_above_hull_meV_per_atom": 54, "magnetic_order": "none"}, "notes_on_the_results": {"notes": ["The rest of the states lies in shells that aren't named, such as most elements' outer s, or in no orbital, as between the atoms. At the conduction-band bottom it is so large that the named shells are a poor description."]}, "run_times": {"this_property": ["Our DFT code, r²SCAN single point with density of states (28 atoms, 100 k-points, 700-point k-mesh for the density of states): 21 s on 16 vCPUs (AMD EPYC)."]}}